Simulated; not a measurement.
{"formula": "Sr2Sn3O8", "space_group": "P6_3mc", "property": "large polarons", "method": {"name": "r²SCAN, by Fröhlich's model and Feynman's solution of it, from the band masses, the Born charges and the vibrations at Γ", "program": "dft", "known_error": "In our tests on six simple semiconductors and halides, the electrons' coupling lay within 20% of the value that follows from measurements in five (listed by Devreese, arXiv:cond-mat/0004497) and was half of it in CuCl (whose measured phonon we took from memory), and holes, edges of d or f bands and compounds of Pb, Bi or Po weren't tested."}, "notes": ["Spin–orbit coupling is left out. Where an edge is made of the levels of Sn, other than s levels, it can change that carrier's mass severalfold, and the other values change with the mass.", "Masses are in electron masses, at the polar phonons' energy from each band edge, and α is the Fröhlich coupling. The model leaves out short-range forces, which can trap a carrier whatever its α.", "Here k is in the reciprocal vectors of the cell that is given.", "The remaining notes are on the crystal's structure and ground state.", "The gap in r²SCAN is typically 20 to 30% too narrow, by our tests."], "caution": "Some of these results are doubtful; see the notes after them.", "values": {"electron_frohlich_coupling": 1.66, "electron_polaron_binding_meV": 104, "electron_polaron_mass_m_e": 0.49, "hole_frohlich_coupling": 8.88, "hole_polaron_binding_meV": null, "hole_polaron_mass_m_e": null, "mean_longitudinal_polar_phonon_meV": 61}, "structure": {"cell": {"a": 6.429, "c": 11.265}, "sites": [["Sr", "2b", "1/3", "2/3", 0], ["Sr", "2b", "1/3", "2/3", 0.3971], ["Sn", "6c", 0.1644, 0.8356, 0.6816], ["O", "2a", 0, 0, 0.083], ["O", "2b", "1/3", "2/3", 0.7815], ["O", "6c", 0.1568, 0.8432, 0.2706], ["O", "6c", 0.4758, 0.5242, 0.5818]], "relaxed_in": "r²SCAN", "starting_structure": "a calculated one from the Alexandria database"}, "ground_state": {"method": "r²SCAN", "program": "dft", "energy_above_hull_meV_per_atom": 126, "magnetic_order": "none"}, "notes_on_the_results": {"notes": ["ε∞ is 3.40 and ε₀ is 8.78, and 1/ε∞ − 1/ε₀, as a mean over directions, is 0.180. The longitudinal polar modes that screen most lie between 28 and 80 meV.", "Electrons, at Γ: the conductivity mass is 0.36, and α uses ⟨√m⟩² = 0.36. Summed over the polar modes, α is 1.66, and with a mean phonon of 61 meV the length √(ħ/2mω) is 13.1 Å. The polaron is bound by 104 meV, and its mass is 0.49.", "Holes, at a point near k = (0.29, 0.24, 0): the conductivity mass is 8.9, and α uses ⟨√m⟩² = 10. Summed over the polar modes, α is 8.88, and with a mean phonon of 61 meV the length √(ħ/2mω) is 2.4 Å. The polaron is bound by 689 meV, and its mass is 600. The polaron's binding and mass count as no value, since so strongly coupled a carrier may well trap itself and hop, which a large polaron's model doesn't describe.", "The remaining notes are on the crystal's structure and ground state.", "Another structure of this formula, one built by analogy in space group C2/m, lies 106 meV per atom below the crystal."]}, "run_times": {"this_property": ["r²SCAN DFPT Γ-point phonons, permittivity and Born charges with their ground state (26 atoms, 75 k-points, further k-points of its own for the field's response): 2.0 min on 16 vCPUs (AMD EPYC).", "r²SCAN single point with band energies, 2 runs (26 atoms, 32 k-points): 18 s (bands at 42 k-points) and 72 s (bands at 197 k-points) on 16 vCPUs (AMD EPYC).", "r²SCAN single point with band energies, 2 runs (26 atoms, 32 k-points): 14 s (bands at 1 k-point) and 17 s (bands at 6 k-points) on 4 vCPUs (AMD EPYC).", "Together these used 59 vCPU-minutes."]}}